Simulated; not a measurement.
{"formula": "Sr2Pd2Cu15", "space_group": "R-3m", "property": "Bader charges", "method": {"name": "r²SCAN, with Bader's analysis of the density", "program": "our DFT code", "known_error": "In our tests on over 100 crystals, our DFT code's and VASP's mean charges of an element differed by 0.01 e in the median, and by about 0.3 e at most, in perchlorates, where our DFT code's match a calculation with all the electrons."}, "notes": ["Sites are numbered by element in the order of the structure's list, and are given only where an element's atoms differ by 0.05 e or more.", "A Bader charge is not an oxidation state: in a salt it's usually smaller, and in an alloy it also counts how the atoms share the space.", "Our own script averages the atoms' charges, and gives any maximum of the density on a bond between two like atoms of a non-metal or metalloid to those atoms.", "Electrons between the atoms, as in an electride, count as an atom's unless the density has a maximum there."], "values": {"mean_charges_e": {"Sr": 1.35, "Pd": -0.39, "Cu": -0.13}, "charges_of_unlike_sites_e": {"Cu1": -0.07, "Cu2": -0.1, "Cu3": -0.18}, "mean_basin_volumes_Å3": {"Sr": 16.9, "Pd": 16.6, "Cu": 13.7}}, "structure": {"cell": {"a": 8.713, "c": 12.443}, "sites": [["Sr", "6c", 0, 0, 0.3429], ["Pd", "6c", 0, 0, 0.1042], ["Cu", "9d", 0.5, 0, 0.5], ["Cu", "18f", 0.2888, 0, 0], ["Cu", "18h", 0.1648, 0.8352, 0.1778]], "relaxed_in": "r²SCAN", "starting_structure": "a calculated one from the Alexandria database"}, "ground_state": {"method": "r²SCAN", "program": "our DFT code", "energy_above_hull_meV_per_atom": 44, "magnetic_order": "none"}, "run_times": {"this_property": ["Our DFT code, r²SCAN single point with Bader charges (19 atoms, 400 k-points): 30 s on 16 vCPUs (Intel Xeon)."]}}